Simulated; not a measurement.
{"formula": "Mg", "space_group": "I4/mmm", "property": "surface energy and work function", "of": {"face": "(1 1 0)", "termination": "Mg, with Mg at 2.56 Å beneath it as cut"}, "method": {"name": "r²SCAN on a slab", "program": "dft", "known_error": "In our r²SCAN tests, work functions were 0.2 eV too low on average and up to 0.7 (37 faces of 16 crystals), and five elements' mean surface energies within 21% of measurement; compounds' are untested."}, "notes": ["The surface stress is rough: in our test on one face of a metal, it went from 0.8 to 1.9 N/m with the mesh and the thickness.", "The cut breaks 45.4 Mg–Mg (3.08 to 3.61 Å) bonds per nm², for the two new faces together.", "The slab is bare and stoichiometric. A learned potential (PET-OMat) chose its cut and starting positions, from which r²SCAN relaxed it, with its middle held. A reconstruction may have been missed, and no other thickness was tried.", "The remaining notes are on the crystal's structure and ground state.", "A real form can lie above another if it is made at high pressure or temperature. DFT can also misrank two forms, as r²SCAN puts rutile above anatase, and hcp Co above bcc."], "structure": {"cell": {"a": 3.614, "c": 3.448}, "sites": [["Mg", "2a", 0, 0, 0]], "relaxed_in": "r²SCAN", "starting_structure": "a calculated one from the Materials Project", "slab": {"atoms": 6, "thickness_A": 15.3, "surface_cell": {"a": 3.08, "b": 3.08, "gamma": 112.0}}}, "values": {"surface_energy_J_per_m2": 0.62, "work_function_eV": 3.82, "tensile_surface_stress_averaged_over_directions_N_per_m": 1.0, "outer_atoms_move_out_from_slab_middle_A": {"Mg": 0.02}}, "measured": ["Measured on Mg (P63/mmc): mean surface energy 0.79 J/m².", "Measured on Mg (P63/mmc): work function 3.66 eV.", "Measured on Mg (P63/mmc): work function 3.69 eV (photoelectric effect).", "Measured on Mg (P63/mmc): work function 3.6 eV (value at 0 K)."], "ground_state": {"method": "r²SCAN", "program": "dft", "energy_above_hull_meV_per_atom": 27, "magnetic_order": "none"}, "notes_on_the_results": {"notes": ["The remaining notes are on the crystal's structure and ground state.", "Another structure of this formula, a measured one (COD 9012001) in space group P6_3/mmc, lies 27 meV per atom below the crystal."]}, "run_times": {"this_property": ["The learned potential PET-OMat, first guess at the structure, which DFT may not use (1 atom): 8 s on 4 vCPUs (Intel Xeon).", "The learned potential PET-OMat, screening and relaxations of candidate slabs, 3 runs (at most 112 atoms): from 13 s (1 face) to 61 s (12 faces) on 16 vCPUs, summing to 91 s.", "r²SCAN relaxation in a fixed cell (6 atoms, 144 k-points, cell with vacuum, 3 steps): 16 s on 4 vCPUs (Intel Xeon).", "r²SCAN relaxation in a fixed cell, 3 runs (cell with vacuum): from 7 s (9 atoms, 110 k-points, 3 steps) to 12 s (18 atoms, 55 k-points, 3 steps) on 16 vCPUs (Intel Xeon), summing to 27 s.", "r²SCAN single point, 7 runs: from 14 s (1 atom, 8,424 k-points) to 43 s (2 atoms, 4,608 k-points) on 4 vCPUs (Intel Xeon), summing to 2.8 min.", "r²SCAN single point (18 atoms, 128 k-points, cell with vacuum): 22 s on 16 vCPUs (Intel Xeon).", "Together these used 50 vCPU-minutes.", "These runs were for 4 cuts of its faces together."]}}